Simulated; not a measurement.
{"material": "monolayer arsenene on Al(110)", "family": "contacts to monolayer semiconductors", "design": {"channel": "arsenene", "contact": "Al", "face": "(110)"}, "system": "monolayer arsenene on Al(110)", "channel": "arsenene", "contact": "Al", "contact_structure": "fcc", "contact_face": "(110)", "method": "One unstrained sheet on a slab of the contact, relaxed in r²SCAN+rVV10 by our DFT code, with 0.1 eV of Gaussian smearing, from a structure that the learned potential PET-MAD had chosen and relaxed. The Fermi level and the electrostatic potential are from r²SCAN+rVV10 single points in our DFT code. The work of separation is from r²SCAN+rVV10 single points on the whole and its two parts, in our DFT code. The free sheet's HSE06 band edges, from our DFT code, with corrections for spin–orbit coupling and the k-mesh from r²SCAN+rVV10 in VASP 6.6.1 (our patched build), are placed by the electrostatic potential at the sheet's innermost atoms. The values are the cells' weighted mean. The sheet can shift the work function even of this contact's underside, so that is taken from a single point on each bare slab, with the contact's atoms left in place, in r²SCAN+rVV10 in our DFT code. The change in the vacuum level is counted from that bare underside too, so it includes any change that the sheet makes by moving the contact's top atoms.", "check_against_measurements": {"summary": "Against published spectra of 18 monolayers on clean conductors (such as those of Bruix et al.), hole barriers were 0.20 eV off (root mean square, and 0.64 at worst), and the change from one channel to another 0.13 eV off, while three monolayer transistors' electron barriers (Xing et al. and Liu et al.) were 0.16 to 0.63 eV under the calculated ones. The change from one contact to another is much less sure: in those spectra it was 0.23 eV off, no better than predicting no change (0.20), and in devices, mostly of thicker flakes that were calculated as one sheet, it was 0.34 eV off against 0.42, a gain that rests on one laboratory's series, with only 5 of 14 large calculated changes measured at half their size or more. One more measured contact gave no result, as its relaxation didn't settle. A later comparison, with one spectrum each of MoSSe, WSSe, PtTe₂, phosphorene, arsenene and PbI₂ (such as that of Sakano et al.), was worse: their hole barriers were 0.38 eV off (0.73 for phosphorene), and a change of channel 0.41 eV, against 0.73 for predicting none. Beyond those, only the dichalcogenides of Mo and W, PtSe₂, InSe and GaSe were compared. The other properties, the metallic compounds and most of the other contacts weren't.", "properties": {"electron barrier": {"bar": "missed, with an error of 0.23 eV in a change of contact in spectra, against 0.20 for predicting no change, though it met the bar in devices and, over all the spectra, for a change of channel", "least_change_taken_as_resolved": "0.45 eV"}, "hole barrier": {"bar": "missed, with an error of 0.23 eV in a change of contact in spectra, against 0.20 for predicting no change, though it met the bar in devices and, over all the spectra, for a change of channel", "least_change_taken_as_resolved": "0.45 eV"}}, "failed": {"a barrier's change between two contacts, against spectra": "an error in a change of 0.23 eV, against a bar of 0.40 and 0.20 for predicting no change, though it beat that against devices"}}, "limits": "This is an ideal, clean and static contact to an undoped sheet, unlike a metal that is evaporated straight onto one. The free sheet's edges are moved rigidly, which leaves out the contact's screening of the gap and the mixing of their states. Barriers read from transistors can be far lower. Only pure Fe, Co and Ni have spin, and no charge density wave is looked for, though a contact's free top layer can relax into one. A thin slab's work function and the change in its vacuum level swing with its thickness, and the sheet can settle differently on each slab. Here the two slabs' changes are 0.07 eV apart (1.8% of the work function).", "definitions": "The electron barrier is the sheet's conduction edge less the Fermi level, and the hole barrier the Fermi level less its valence edge. The spacing is between the two facing planes of atoms. The work of separation parts the two without letting either relax.", "free_sheet": {"structure": "buckled honeycomb", "lattice_A": [3.559, 3.559], "ionisation_energy_eV": 5.683, "electron_affinity_eV": 3.578}, "values": {"electron_barrier_eV": 0.623, "hole_barrier_eV": 1.482, "work_function_of_slab_underside_eV": 4.086, "vacuum_level_change_on_adding_sheet_eV": 0.159, "rigid_work_of_separation_J_per_m2": 0.722, "spacing_between_outer_planes_A": 2.45}, "cells": [{"contact_thickness": "6 planes", "contact_strains": [0.0149, -0.039], "area_A2": 87.78, "weight": 0.5, "values": {"electron_barrier_eV": 0.604, "hole_barrier_eV": 1.5, "work_function_of_slab_underside_eV": 4.109, "vacuum_level_change_on_adding_sheet_eV": 0.123, "rigid_work_of_separation_J_per_m2": 0.75, "spacing_between_outer_planes_A": 2.436}, "largest_force_eV_per_A": 0.018, "structure_from_learned_potential": {"cell_A": [[-1.78, 9.248, 0.0], [-8.899, -3.083, 0.0], [0.0, 0.0, 25.16]], "symbols": ["As", "As", "As", "As", "As", "As", "As", "As", "As", "As", "As", "As", "As", "As", "As", "As", "Al", "Al", "Al", "Al", "Al", "Al", "Al", "Al", "Al", "Al", "Al", "Al", "Al", "Al", "Al", "Al", "Al", "Al", "Al", "Al", "Al", "Al", "Al", "Al", "Al", "Al", "Al", "Al", "Al", "Al", "Al", "Al", "Al", "Al", "Al", "Al", "Al", "Al", "Al", "Al", "Al", "Al", "Al", "Al", "Al", "Al", "Al", "Al"], "positions_A": [[-16.552, 2.382, 16.778], [-14.772, 3.36, 18.16], [-18.404, 5.505, 16.726], [-16.576, 6.567, 17.992], [-13.072, 2.424, 16.509], [-11.273, 3.404, 17.926], [-14.821, 5.373, 16.72], [-13.049, 6.557, 18.0], [-16.622, 8.562, 16.512], [-14.774, 9.598, 17.877], [-9.444, 2.437, 16.504], [-7.71, 3.345, 18.028], [-11.221, 5.556, 16.691], [-9.487, 6.547, 18.119], [-13.053, 8.568, 16.439], [-11.322, 9.674, 17.972], [-4.467, -1.465, 14.118], [-8.188, -0.45, 14.11], [-0.028, -0.073, 14.09], [-3.815, 1.246, 14.083], [-7.548, 2.278, 14.123], [-3.082, 3.911, 14.051], [-6.913, 5.045, 14.174], [-2.446, 6.52, 13.946], [-4.734, 5.812, 12.732], [-6.67, -2.325, 12.781], [-9.078, 4.233, 12.766], [-2.264, -0.744, 12.772], [-6.008, 0.39, 12.753], [-1.538, 1.92, 12.762], [-5.351, 3.123, 12.747], [-0.847, 4.596, 12.714], [-3.114, 3.853, 11.224], [-6.896, 5.009, 11.224], [-7.564, 2.312, 11.224], [-2.447, 6.55, 11.224], [-4.449, -1.541, 11.224], [0.0, 0.0, 11.224], [-3.782, 1.156, 11.224], [-8.231, -0.385, 11.224], [-1.557, 1.927, 9.844], [-5.339, 3.082, 9.844], [-6.006, 0.385, 9.844], [-0.89, 4.624, 9.844], [-4.672, 5.78, 9.844], [-9.121, 4.238, 9.844], [-2.225, -0.771, 9.844], [-6.674, -2.312, 9.844], [0.0, 0.0, 8.344], [-3.782, 1.156, 8.344], [-4.449, -1.541, 8.344], [-8.231, -0.385, 8.344], [-3.114, 3.853, 8.344], [-7.564, 2.312, 8.344], [-2.447, 6.55, 8.344], [-6.896, 5.009, 8.344], [-9.121, 4.238, 7.0], [-2.225, -0.771, 7.0], [-4.672, 5.78, 7.0], [-6.674, -2.312, 7.0], [-1.557, 1.927, 7.0], [-6.006, 0.385, 7.0], [-0.89, 4.624, 7.0], [-5.339, 3.082, 7.0]]}, "structure_after_dft": {"cell_A": [[-1.78, 9.248, 0.0], [-8.899, -3.083, 0.0], [0.0, 0.0, 25.16]], "symbols": ["As", "As", "As", "As", "As", "As", "As", "As", "As", "As", "As", "As", "As", "As", "As", "As", "Al", "Al", "Al", "Al", "Al", "Al", "Al", "Al", "Al", "Al", "Al", "Al", "Al", "Al", "Al", "Al", "Al", "Al", "Al", "Al", "Al", "Al", "Al", "Al", "Al", "Al", "Al", "Al", "Al", "Al", "Al", "Al", "Al", "Al", "Al", "Al", "Al", "Al", "Al", "Al", "Al", "Al", "Al", "Al", "Al", "Al", "Al", "Al"], "positions_A": [[-16.563, 2.399, 16.712], [-14.781, 3.426, 18.054], [-18.435, 5.503, 16.68], [-16.616, 6.56, 17.942], [-13.066, 2.43, 16.534], [-11.293, 3.406, 17.953], [-14.828, 5.481, 16.62], [-13.024, 6.556, 17.971], [-16.679, 8.583, 16.527], [-14.808, 9.587, 17.879], [-9.482, 2.436, 16.49], [-7.767, 3.386, 18.001], [-11.254, 5.514, 16.64], [-9.512, 6.533, 18.035], [-13.141, 8.566, 16.379], [-11.359, 9.655, 17.915], [-4.465, -1.51, 14.113], [-8.203, -0.436, 14.118], [-0.025, -0.048, 14.112], [-3.791, 1.193, 14.224], [-7.564, 2.299, 14.191], [-3.067, 3.875, 14.118], [-6.927, 5.044, 14.168], [-2.451, 6.525, 14.047], [-4.703, 5.787, 12.747], [-6.685, -2.315, 12.766], [-9.107, 4.235, 12.775], [-2.257, -0.752, 12.788], [-5.986, 0.394, 12.794], [-1.563, 1.914, 12.767], [-5.323, 3.098, 12.796], [-0.856, 4.591, 12.736], [-3.114, 3.853, 11.249], [-6.896, 5.009, 11.249], [-7.564, 2.312, 11.249], [-2.447, 6.55, 11.249], [-4.449, -1.541, 11.249], [0.0, 0.0, 11.249], [-3.782, 1.156, 11.249], [-8.231, -0.385, 11.249], [-1.557, 1.927, 9.834], [-5.339, 3.082, 9.834], [-6.006, 0.385, 9.834], [-0.89, 4.624, 9.834], [-4.672, 5.78, 9.834], [-9.121, 4.238, 9.834], [-2.225, -0.771, 9.834], [-6.674, -2.312, 9.834], [0.0, 0.0, 8.346], [-3.782, 1.156, 8.346], [-4.449, -1.541, 8.346], [-8.231, -0.385, 8.346], [-3.114, 3.853, 8.346], [-7.564, 2.312, 8.346], [-2.447, 6.55, 8.346], [-6.896, 5.009, 8.346], [-9.121, 4.238, 7.0], [-2.225, -0.771, 7.0], [-4.672, 5.78, 7.0], [-6.674, -2.312, 7.0], [-1.557, 1.927, 7.0], [-6.006, 0.385, 7.0], [-0.89, 4.624, 7.0], [-5.339, 3.082, 7.0]]}}, {"contact_thickness": "7 planes", "contact_strains": [0.0149, -0.039], "area_A2": 87.78, "weight": 0.5, "values": {"electron_barrier_eV": 0.641, "hole_barrier_eV": 1.464, "work_function_of_slab_underside_eV": 4.064, "vacuum_level_change_on_adding_sheet_eV": 0.196, "rigid_work_of_separation_J_per_m2": 0.693, "spacing_between_outer_planes_A": 2.463}, "largest_force_eV_per_A": 0.025, "structure_from_learned_potential": {"cell_A": [[-1.78, 9.248, 0.0], [-8.899, -3.083, 0.0], [0.0, 0.0, 26.614]], "symbols": ["As", "As", "As", "As", "As", "As", "As", "As", "As", "As", "As", "As", "As", "As", "As", "As", "Al", "Al", "Al", "Al", "Al", "Al", "Al", "Al", "Al", "Al", "Al", "Al", "Al", "Al", "Al", "Al", "Al", "Al", "Al", "Al", "Al", "Al", "Al", "Al", "Al", "Al", "Al", "Al", "Al", "Al", "Al", "Al", "Al", "Al", "Al", "Al", "Al", "Al", "Al", "Al", "Al", "Al", "Al", "Al", "Al", "Al", "Al", "Al", "Al", "Al", "Al", "Al", "Al", "Al", "Al", "Al"], "positions_A": [[-16.55, 2.415, 18.226], [-14.77, 3.391, 19.614], [-18.396, 5.532, 18.184], [-16.564, 6.597, 19.444], [-13.061, 2.459, 17.986], [-11.263, 3.438, 19.404], [-14.809, 5.407, 18.168], [-13.043, 6.584, 19.471], [-16.609, 8.592, 17.966], [-14.768, 9.626, 19.345], [-9.443, 2.47, 17.968], [-7.696, 3.38, 19.478], [-11.214, 5.585, 18.162], [-9.477, 6.579, 19.584], [-13.035, 8.598, 17.92], [-11.311, 9.705, 19.435], [-4.464, -1.475, 15.56], [-8.194, -0.445, 15.56], [-0.027, -0.071, 15.549], [-3.813, 1.24, 15.542], [-7.551, 2.284, 15.57], [-3.08, 3.899, 15.512], [-6.906, 5.044, 15.611], [-2.441, 6.512, 15.429], [-4.714, 5.802, 14.171], [-6.673, -2.323, 14.221], [-9.088, 4.234, 14.208], [-2.255, -0.75, 14.216], [-6.006, 0.39, 14.2], [-1.544, 1.92, 14.203], [-5.347, 3.116, 14.188], [-0.854, 4.598, 14.158], [-3.114, 3.853, 12.705], [-6.896, 5.009, 12.705], [-7.564, 2.312, 12.705], [-2.447, 6.55, 12.705], [-4.449, -1.541, 12.705], [0.0, 0.0, 12.705], [-3.782, 1.156, 12.705], [-8.231, -0.385, 12.705], [-1.557, 1.927, 11.267], [-5.339, 3.082, 11.267], [-6.006, 0.385, 11.267], [-0.89, 4.624, 11.267], [-4.672, 5.78, 11.267], [-9.121, 4.238, 11.267], [-2.225, -0.771, 11.267], [-6.674, -2.312, 11.267], [0.0, 0.0, 9.834], [-3.782, 1.156, 9.834], [-4.449, -1.541, 9.834], [-8.231, -0.385, 9.834], [-3.114, 3.853, 9.834], [-7.564, 2.312, 9.834], [-2.447, 6.55, 9.834], [-6.896, 5.009, 9.834], [-9.121, 4.238, 8.356], [-2.225, -0.771, 8.356], [-4.672, 5.78, 8.356], [-6.674, -2.312, 8.356], [-1.557, 1.927, 8.356], [-6.006, 0.385, 8.356], [-0.89, 4.624, 8.356], [-5.339, 3.082, 8.356], [-7.564, 2.312, 7.0], [-2.447, 6.55, 7.0], [-3.114, 3.853, 7.0], [-6.896, 5.009, 7.0], [0.0, 0.0, 7.0], [-4.449, -1.541, 7.0], [-8.231, -0.385, 7.0], [-3.782, 1.156, 7.0]]}, "structure_after_dft": {"cell_A": [[-1.78, 9.248, 0.0], [-8.899, -3.083, 0.0], [0.0, 0.0, 26.614]], "symbols": ["As", "As", "As", "As", "As", "As", "As", "As", "As", "As", "As", "As", "As", "As", "As", "As", "Al", "Al", "Al", "Al", "Al", "Al", "Al", "Al", "Al", "Al", "Al", "Al", "Al", "Al", "Al", "Al", "Al", "Al", "Al", "Al", "Al", "Al", "Al", "Al", "Al", "Al", "Al", "Al", "Al", "Al", "Al", "Al", "Al", "Al", "Al", "Al", "Al", "Al", "Al", "Al", "Al", "Al", "Al", "Al", "Al", "Al", "Al", "Al", "Al", "Al", "Al", "Al", "Al", "Al", "Al", "Al"], "positions_A": [[-16.549, 2.406, 18.205], [-14.774, 3.423, 19.571], [-18.409, 5.524, 18.172], [-16.584, 6.584, 19.431], [-13.05, 2.459, 18.018], [-11.261, 3.434, 19.427], [-14.816, 5.458, 18.134], [-13.023, 6.569, 19.479], [-16.626, 8.598, 18.002], [-14.775, 9.62, 19.372], [-9.451, 2.444, 17.988], [-7.717, 3.394, 19.486], [-11.236, 5.55, 18.147], [-9.483, 6.557, 19.532], [-13.082, 8.589, 17.916], [-11.323, 9.667, 19.429], [-4.456, -1.503, 15.6], [-8.209, -0.427, 15.598], [-0.025, -0.054, 15.591], [-3.798, 1.202, 15.651], [-7.557, 2.309, 15.666], [-3.079, 3.876, 15.596], [-6.91, 5.05, 15.647], [-2.44, 6.508, 15.533], [-4.695, 5.788, 14.208], [-6.673, -2.32, 14.242], [-9.107, 4.234, 14.239], [-2.245, -0.768, 14.243], [-5.991, 0.396, 14.234], [-1.555, 1.911, 14.223], [-5.337, 3.111, 14.231], [-0.862, 4.591, 14.206], [-3.114, 3.853, 12.711], [-6.896, 5.009, 12.711], [-7.564, 2.312, 12.711], [-2.447, 6.55, 12.711], [-4.449, -1.541, 12.711], [0.0, 0.0, 12.711], [-3.782, 1.156, 12.711], [-8.231, -0.385, 12.711], [-1.557, 1.927, 11.256], [-5.339, 3.082, 11.256], [-6.006, 0.385, 11.256], [-0.89, 4.624, 11.256], [-4.672, 5.78, 11.256], [-9.121, 4.238, 11.256], [-2.225, -0.771, 11.256], [-6.674, -2.312, 11.256], [0.0, 0.0, 9.816], [-3.782, 1.156, 9.816], [-4.449, -1.541, 9.816], [-8.231, -0.385, 9.816], [-3.114, 3.853, 9.816], [-7.564, 2.312, 9.816], [-2.447, 6.55, 9.816], [-6.896, 5.009, 9.816], [-9.121, 4.238, 8.34], [-2.225, -0.771, 8.34], [-4.672, 5.78, 8.34], [-6.674, -2.312, 8.34], [-1.557, 1.927, 8.34], [-6.006, 0.385, 8.34], [-0.89, 4.624, 8.34], [-5.339, 3.082, 8.34], [-7.564, 2.312, 6.96], [-2.447, 6.55, 6.96], [-3.114, 3.853, 6.96], [-6.896, 5.009, 6.96], [0.0, 0.0, 6.96], [-4.449, -1.541, 6.96], [-8.231, -0.385, 6.96], [-3.782, 1.156, 6.96]]}}], "run_times": ["starting structure from the learned potential PET-MAD, 2 runs (64 to 72 atoms): 80 to 81 s each on 16 vCPUs (AMD EPYC).", "r²SCAN+rVV10 relaxation in our DFT code, 2 runs (64 to 72 atoms): 93 to 142 s each on 16 vCPUs (AMD EPYC).", "r²SCAN+rVV10 single point in our DFT code (64 atoms): 286 s on 16 vCPUs (Intel Xeon).", "r²SCAN+rVV10 single points on the whole and its two parts in our DFT code, 2 runs (64 to 72 atoms): 43 to 51 s each on 16 vCPUs (AMD EPYC).", "r²SCAN+rVV10 single point in our DFT code (72 atoms): 125 s on 60 vCPUs (AMD EPYC).", "single point in r²SCAN+rVV10, in our DFT code, 2 runs (48 to 56 atoms): 18 to 19 s each on 16 vCPUs (AMD EPYC)."]}